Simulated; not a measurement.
{"formula": "RhPt3", "space_group": "I4/mmm", "property": "optical response and colour of a metal", "method": {"name": "r²SCAN", "program": "dft", "known_error": "In our tests on 21 metals, its reflectance near 633 nm missed the measured one by 4 percentage points in the median, but by 19 to 28 in copper, TiN and AuAl₂, and in an earlier test by 38 in VN."}, "notes": ["The spectrum is that of independent particles, without local fields or spin–orbit coupling. The free electrons' damping isn't calculated, but taken as 0.1 eV. The transitions between bands are smeared by 0.1 eV, and their lifetimes, which would smooth peaks and dips, are left out.", "A reflectance is a flat surface's at normal incidence, and the colour is that of its mirror reflection in daylight. They and ε are means over polarisations. The film is free-standing and has that mean ε, and the sunlight is AM1.5G. The sphere is far smaller than the wavelength, and a value for a range is a mean over photon energy.", "These are the figures of the magnetic order that is given, and can change much with that order. The plasma energy and colour can be far off if the moments are false.", "The lowest plasmon is taken as the first energy at which ε₁ rises through zero with an ε₂ under 2, or under 5 if that zero is sharp.", "The remaining notes are on the crystal's structure and ground state.", "The magnetic orders were compared without spin–orbit coupling, which is strong on Rh, and can change which is lowest.", "r²SCAN can give a metal moments that are too large, or that the real one lacks, and can choose the wrong order."], "structure": {"cell": {"a": 3.906, "c": 7.855}, "sites": [["Rh", "2a", 0, 0, 0], ["Pt", "2b", 0, 0, 0.5], ["Pt", "4d", 0, 0.5, 0.25]], "relaxed_in": "r²SCAN", "starting_structure": "a calculated one from the Materials Project"}, "values": {"unscreened_plasma_energy_of_free_electrons_eV": 7.53, "least_unscreened_plasma_energy_over_polarisations_eV": 7.11, "polarisation_of_plasmon_and_onset": "none, as they are those of the mean ε", "lowest_plasmon_eV": null, "interband_onset_eV": null, "reflectance_percent": {"450 nm": 73, "550 nm": 76, "633 nm": 76, "650 nm": 77}, "permittivity_at_633_nm": {"ε1": -23, "ε2": 26}, "interband_ε2": {"0.5 eV": 190, "0.75 eV": 81, "1 eV": 56, "1.25 eV": 42, "1.5 eV": 35, "2 eV": 25, "3 eV": 12, "5 eV": 4.4}, "plasmonic_quality_−ε1/ε2_at_633_nm": 0.9, "colour_CIELAB": {"L*": 90, "a*": 0, "b*": 2, "C*": 2}, "sunlight_absorbed_by_an_opaque_piece_percent": 20, "daylight_through_a_10_nm_film_percent": 14, "width_of_hyperbolic_range_eV": 0.0, "absorption_of_a_small_sphere_in_water_um2_per_um3": {"400 to 700 nm": 9.3, "700 to 1350 nm": 2.0}, "mean_interband_ε2_from_800_to_2500_nm": 68}, "ground_state": {"method": "r²SCAN", "program": "dft", "energy_above_hull_meV_per_atom": 0, "magnetic_order": "ferromagnetic"}, "notes_on_the_results": {"notes": ["The free electrons' plasma energy is 7.53 eV (7.7 across c and 7.1 along c). The mean ε₁ first rises through zero at 6.81 eV, but with an ε₂ of 3.3 that is too damped to count as a plasmon. With such a loss a zero counts only if its width is under a fifth of its energy, and this one's width is 3.52 eV. The mean ε has no plasmon up to 24 eV.", "The mean ε₂ of the transitions between bands is already over 1 at 0.3 eV, the lowest energy that is looked at, so no onset is given.", "The absorption of a small sphere of it in water has no strong, clear peak between 0.5 and 5 eV, but rises to 121 μm² per μm³ by 5 eV. The sphere's plasmon needs ε₁ near −3.5 and a small ε₂."]}, "run_times": {"this_property": ["r²SCAN single point with independent-particle optics (4 atoms, 3,456 k-points, 39 empty bands, spin-polarised): 9.9 min on 4 vCPUs (AMD EPYC)."]}}